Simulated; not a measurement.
{"formula": "Na2(NH3)3BC3N3", "space_group": "Cmc2_1", "property": "Bader charges", "method": {"name": "r²SCAN+rVV10, with Bader's analysis of the density", "program": "our DFT code", "known_error": "In our tests on over 100 crystals, our DFT code's and VASP's mean charges of an element differed by 0.01 e in the median, and by about 0.3 e at most, in perchlorates, where our DFT code's match a calculation with all the electrons."}, "notes": ["Sites are numbered by element in the order of the structure's list, and are given only where an element's atoms differ by 0.05 e or more.", "A Bader charge is not an oxidation state: in a salt it's usually smaller, and in an alloy it also counts how the atoms share the space.", "Our own script averages the atoms' charges, and gives any maximum of the density on a bond between two like atoms of a non-metal or metalloid to those atoms.", "The remaining notes are on the crystal's structure and ground state.", "The gap in r²SCAN+rVV10 is typically 20 to 30% too narrow, by our tests."], "structure": {"cell": {"a": 7.863, "b": 10.366, "c": 11.376}, "sites": [["Na", "4a", 0, 0.0269, 0], ["Na", "4a", 0, 0.141, 0.2399], ["B", "4a", 0, 0.2832, 0.8386], ["C", "4a", 0, 0.1703, 0.756], ["C", "8b", 0.1623, 0.3484, 0.8742], ["N", "4a", 0, 0.085, 0.6882], ["N", "4a", 0, 0.373, 0.2126], ["N", "8b", 0.2127, 0.0979, 0.4028], ["N", "8b", 0.2577, 0.1444, 0.0835], ["H", "4a", 0, 0.3773, 0.1233], ["H", "8b", 0.1036, 0.4233, 0.2402], ["H", "8b", 0.163, 0.3612, 0.6543], ["H", "8b", 0.1942, 0.4195, 0.5242], ["H", "8b", 0.2193, 0.267, 0.5482]], "relaxed_in": "r²SCAN+rVV10", "starting_structure": "a calculated one from the Materials Cloud three-dimensional crystals database, as copied in the data set Massive Atomic Diversity"}, "values": {"mean_charges_e": {"Na": 0.88, "B": 1.71, "C": 0.34, "N": -1.33, "H": 0.39}, "charges_of_unlike_sites_e": {"N1": -1.47, "N2": -1.16, "N3": -1.49, "N4": -1.19}, "mean_basin_volumes_Å3": {"Na": 8.8, "B": 5.6, "C": 13.2, "N": 20.8, "H": 4.4}}, "ground_state": {"method": "r²SCAN+rVV10", "program": "our DFT code", "energy_above_hull_meV_per_atom": 179, "magnetic_order": "none"}, "notes_on_the_results": {"notes": ["The basins leave out 2% of the cell, where the density is under 0.001 electrons per bohr³."]}, "run_times": {"this_property": ["Our DFT code, r²SCAN+rVV10 single point with Bader charges (42 atoms, 96 k-points): 21 s on 16 vCPUs (AMD EPYC)."]}}